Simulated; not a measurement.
{"formula": "CaY2Co", "space_group": "C2/m", "property": "magnetic moments under pressure", "method": {"name": "r²SCAN, from cells of slightly less and more volume with the shape and atoms relaxed, at 0 K", "program": "dft", "known_error": "In our tests of r²SCAN on three strongly magnetic metals, the net moment's fall with pressure was within 12% of the measured one in two of them, but three times too small in YFe₂, and in 29 crystals whose d ln m/d ln V was 1 or more, another meta-GGA found no magnetic order in half, and typically differed by a factor of two in the rest."}, "notes": ["The remaining notes are on the crystal's structure and ground state.", "r²SCAN puts the magnetic metals Cr, Fe and Co too low in energy beside many of their compounds, so one that has been made can seem unstable, most of all where that element is among its competing phases.", "r²SCAN can give a metal moments that are too large, or that the real one lacks, and can choose the wrong order."], "values": {"log_moment_slope_with_log_volume": 1.68, "hydrostatic_bulk_modulus_GPa": 33.5}, "structure": {"cell": {"a": 13.849, "b": 3.628, "c": 9.269, "beta": 90.4}, "sites": [["Ca", "4i", 0.1294, 0, 0.4767], ["Y", "4i", 0.2615, 0, 0.844], ["Y", "4i", 0.476, 0, 0.1752], ["Co", "4i", 0.103, 0, 0.0321]], "relaxed_in": "r²SCAN", "starting_structure": "a calculated one from the Alexandria database"}, "ground_state": {"method": "r²SCAN", "program": "dft", "energy_above_hull_meV_per_atom": 45, "magnetic_order": "antiferromagnetic"}, "notes_on_the_results": {"notes": ["With 2% less and more volume (steps of 0.02 in ln V), and the shape and atoms relaxed, in the same magnetic order, the pressure changes by +0.70 and −0.64 GPa, which is a bulk modulus of 33.5 GPa. Each 1% of volume changes a by 0.24%, b by 0.29% and c by 0.47%, and the angles too.", "The integral of the spin density's size, which is 0.66 μB per atom, changes by −3.33% when squeezed and by +3.37% when stretched, so d ln m/d ln V is 1.68."]}, "run_times": {"this_property": ["r²SCAN relaxation in a fixed cell, 9 runs (16 atoms, 198 k-points, spin-polarised): from 57 s (3 steps) to 2.6 min (4 steps) on 16 vCPUs (AMD EPYC), summing to 16 min."]}}